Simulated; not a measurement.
{"formula": "La3Au2Ga3", "space_group": "Cmcm", "property": "orbital make-up of the electronic states", "method": {"name": "r²SCAN, with Löwdin's projections of the states", "program": "our DFT code", "known_error": "In our tests on 61 crystals, our DFT code and VASP agreed within 0.05 eV on a centre and 1 point on a share nine times in ten, but another choice of orbitals often changes a share by 10 to 60% of itself, and typically moves a centre by 0.1 eV, or by 0.3 for an early metal's d and 0.7 for a metal's p."}, "notes": ["Our DFT code projects the states on free atoms' orbitals, made orthogonal by Löwdin's method, and our own script averages over energy, so counts and shares are approximate.", "A shell's centre is the mean energy of the middle 80% of its filled states, over all its element's atoms, and its marks are the means around their 10% and 90% points. Its count includes its share of the bonds, so a formally empty shell has one too.", "Energies are from the Fermi level, and states are counted down to −12 eV, or −17 for La 5d, Ga 4s and Ga 4p. A shell may have gaps between its marks, so its centre is a mean and needn't be a level. Weight in a distant band can pull a mark far out, and the centre too.", "Densities of states are of both spins, and are converged to about 5%, except beside narrow peaks and in dips. Those at the Fermi level are averaged over about 0.1 eV, so beside a steep edge they take in its tail.", "The rest of the states lies in shells that aren't named, such as most elements' outer s, or in no orbital, as between the atoms. Most metals' empty p shells aren't projected on, so their neighbours' counts and shares take in part of that weight.", "The d shell of La is wide enough to take in part of the neighbours' states, so its weight in the filled states and at the Fermi level can be too high.", "The f shell of La is empty in the free atom, so its count is mixed in from other states, and its weight in the filled states and at the Fermi level depends much on the projection.", "These states are calculated without spin–orbit coupling, which would split Au 5d."], "values": {"filled_shells": {"La 5d": {"electrons_per_atom": 2.1, "centre_eV": -2.15, "lower_mark_eV": -6.2, "upper_mark_eV": -0.2}, "La 4f": {"electrons_per_atom": 0.2, "centre_eV": -1.52, "lower_mark_eV": -5.1, "upper_mark_eV": -0.1}, "Au 5d": {"electrons_per_atom": 9.5, "centre_eV": -4.91, "lower_mark_eV": -5.6, "upper_mark_eV": -4.2}, "Ga 4s": {"electrons_per_atom": 1.2, "centre_eV": -6.13, "lower_mark_eV": -7.9, "upper_mark_eV": -2.5}, "Ga 4p": {"electrons_per_atom": 2.3, "centre_eV": -1.86, "lower_mark_eV": -5.4, "upper_mark_eV": -0.3}}, "states_at_the_fermi_level_per_eV_per_atom": 0.74, "mean_states_per_eV_per_atom_in_ranges_from_the_fermi_level": {"−1.5 to 0 eV": 0.72, "−0.3 to 0 eV": 0.81, "0 to 0.3 eV": 0.57, "0 to 1.5 eV": 0.65}, "shares_at_the_fermi_level_percent": {"La 5d": 43, "Ga 4p": 39, "La 4f": 6, "Au 5d": 4, "Ga 4s": 1, "the rest": 7}, "states_at_the_fermi_level_per_eV_per_atom_of_its_element": {"La 5d": 0.86, "La 4f": 0.13, "Au 5d": 0.11, "Ga 4s": 0.02, "Ga 4p": 0.77}}, "structure": {"cell": {"a": 4.579, "b": 11.069, "c": 15.672}, "sites": [["La", "4c", 0, 0.1093, 0.25], ["La", "8f", 0, 0.3797, 0.1027], ["Au", "8f", 0, 0.3254, 0.6088], ["Ga", "4c", 0, 0.8212, 0.25], ["Ga", "8f", 0, 0.0971, 0.0418]], "relaxed_in": "r²SCAN", "starting_structure": "a calculated one from the Alexandria database"}, "ground_state": {"method": "r²SCAN", "program": "our DFT code", "energy_above_hull_meV_per_atom": 57, "magnetic_order": "none"}, "notes_on_the_results": {"notes": ["Within 1.5 eV of the Fermi level the density of states, per eV and atom and averaged over about 0.1 eV, is highest (0.92) at −0.30 eV. It stays above half of that from −1.53 to +0.23 eV, which reaches beyond those 1.5 eV. Within 1.5 eV of the Fermi level it is lowest (0.35) at +0.35 eV."]}, "run_times": {"this_property": ["Our DFT code, r²SCAN single point with density of states (16 atoms, 243 k-points, 1,280-point k-mesh for the density of states): 2.5 min on 16 vCPUs (Intel Xeon)."]}}